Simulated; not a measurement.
{"formula": "Gd2Co3Zn14", "space_group": "R-3m", "property": "electric field gradients and quadrupole couplings", "method": {"name": "r²SCAN", "program": "dft", "known_error": "In our tests on 74 crystals, none a known magnet or with a U, 83 quadrupole couplings lay typically 10% from the measured ones, but small ones can be far off, and in four salts with nearly degenerate d orbitals Fe's Mössbauer splittings were mostly 1.6 to 3 times too large."}, "notes": ["The gradients are for atoms at rest. Vzz is the tensor's principal value of largest size. A coupling is the size of eQVzz/h, for the isotope's tabulated quadrupole moment Q (Stone, IAEA, INDC(NDS)-0833, 2021). A site's number counts its element's sites in the structure's order.", "Spin–orbit coupling is left out, which can move the gradients at and beside Gd. In our tests it moved some heavy elements' by next to nothing, and Bi's in Bi₂Se₃ by over half.", "The gradient at Gd is less sure than the known error says: in our tests on three metals, Gd's was 0.4 to 1.6 times the measured one.", "The remaining notes are on the crystal's structure and ground state.", "r²SCAN puts the magnetic metals Cr, Fe and Co too low in energy beside many of their compounds, so one that has been made can seem unstable, most of all where that element is among its competing phases.", "A non-collinear magnetic order, of which none was calculated, may be lower.", "r²SCAN can give a metal moments that are too large, or that the real one lacks, and can choose the wrong order."], "caution": "Some of these results are doubtful; see the notes after them.", "structure": {"cell": {"a": 8.746, "c": 12.883}, "sites": [["Gd", "6c", 0, 0, 0.3343], ["Co", "9d", 0.5, 0, 0.5], ["Zn", "6c", 0, 0, 0.1032], ["Zn", "18f", 0.2912, 0, 0], ["Zn", "18h", 0.1646, 0.8354, 0.1817]], "relaxed_in": "r²SCAN", "starting_structure": "a calculated one from the Open Quantum Materials Database"}, "values": {"sites": {"Gd": {"Vzz_1e21_V_per_m2": -1.13, "asymmetry": 0.48, "isotope": "155Gd", "quadrupole_coupling_size_MHz": 34.6, "highest_NQR_line_MHz": 17.9}, "Co": {"Vzz_1e21_V_per_m2": -3.54, "asymmetry": 0.46, "isotope": "59Co", "quadrupole_coupling_size_MHz": 36.0, "highest_NQR_line_MHz": 7.54}, "Zn1": {"Vzz_1e21_V_per_m2": 1.92, "asymmetry": 0.1, "isotope": "67Zn", "quadrupole_coupling_size_MHz": 5.65, "highest_NQR_line_MHz": 1.69}, "Zn2": {"Vzz_1e21_V_per_m2": -6.47, "asymmetry": 0.29, "isotope": "67Zn", "quadrupole_coupling_size_MHz": 19.1, "highest_NQR_line_MHz": 5.63}, "Zn3": {"Vzz_1e21_V_per_m2": -3.73, "asymmetry": 0.62, "isotope": "67Zn", "quadrupole_coupling_size_MHz": 11.0, "highest_NQR_line_MHz": 3.1}}}, "ground_state": {"method": "r²SCAN", "program": "dft", "energy_above_hull_meV_per_atom": 15, "magnetic_order": "antiferromagnetic"}, "notes_on_the_results": {"notes": ["By Löwdin's projections, Co's d orbitals hold 8.02 electrons, and dxy + dx²−y² − (dxz + dyz)/2 − dz² is −0.08, with z along the axis of Vzz. These counts move charge from anions to cations, so they compare only between sites with like neighbours, and to about 0.03 electron. A positive imbalance makes Vzz more positive, but uneven p orbitals, which aren't counted, often outweigh it.", "At Gd, Zn1, Zn2 and Zn3, a coarser mesh of k-points may change the gradient by up to a quarter, or by 0.04 × 10²¹ V/m² where it is small.", "The gradients are those of the magnetic state, whose order, uneven filling of the orbitals or slight distortion can give a site a gradient or an asymmetry that the structure's symmetry forbids. Where it makes a site's atoms differ, the largest is given. Vzz runs from −3.54 to −2.01 at Co and from −3.73 to −3.58 at Zn3. An NQR line leaves out the hyperfine field of that order, which would split it.", "The remaining notes are on the crystal's structure and ground state.", "In its magnetic order, a distortion strains the crystal by up to 0.4% and shifts atoms by up to 0.01 Å, which is averaged out in the structure that is given."]}, "run_times": {"this_property": ["r²SCAN single point with electric field gradients, 2 runs (38 atoms, spin-polarised): 6.0 min (105 k-points) and 8.1 min (180 k-points) on 16 vCPUs (AMD EPYC).", "r²SCAN single point (38 atoms, 200 k-points, spin-polarised): 15 min on 16 vCPUs (AMD EPYC).", "Together these used 7.7 vCPU-hours."]}}